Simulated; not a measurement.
{"formula": "HfFeRuGe", "space_group": "F-43m", "property": "band gap under pressure", "method": {"name": "r²SCAN, from cells of slightly less and more volume with the shape and atoms relaxed, at 0 K", "program": "dft", "known_error": "In our tests of r²SCAN on nine mostly stiff crystals without moments, the gap's dE/d ln V was on average 1.0 eV from the measured one and its dE/dP 7 meV per GPa, though a soft crystal's error per GPa can be many times that."}, "notes": ["The slopes leave out spin–orbit coupling, which can change them.", "The remaining notes are on the crystal's structure and ground state.", "r²SCAN puts the magnetic metals Cr, Fe and Co too low in energy beside many of their compounds, so one that has been made can seem unstable, most of all where that element is among its competing phases.", "In an intermetallic compound, boride, carbide or silicide of a transition metal, the gap in r²SCAN can be too wide as well as too narrow."], "caution": "Some of these results are doubtful; see the notes after them.", "structure": {"cell": {"a": 6.094}, "sites": [["Hf", "4a", 0, 0, 0], ["Fe", "4c", 0.25, 0.25, 0.25], ["Ru", "4d", 0.75, 0.75, 0.75], ["Ge", "4b", 0.5, 0.5, 0.5]], "relaxed_in": "r²SCAN", "starting_structure": "a calculated one from the Open Quantum Materials Database"}, "values": {"gap_slope_with_pressure_meV_per_GPa": 3.2, "gap_slope_with_log_volume_eV": -0.7, "least_direct_gap_slope_with_log_volume_eV": -0.79, "hydrostatic_bulk_modulus_GPa": 220}, "ground_state": {"method": "r²SCAN", "program": "dft", "energy_above_hull_meV_per_atom": 227, "band_gap_eV": 0.3, "band_gap_with_spin_orbit_eV": 0.29, "magnetic_order": "none"}, "notes_on_the_results": {"notes": ["With 1% less and more volume (steps of 0.01 in ln V), and the shape and atoms relaxed, the pressure changes by +2.25 and −2.15 GPa, which is a bulk modulus of 220 GPa.", "The r²SCAN gap changes by +7 meV when squeezed and by −7 meV when stretched, so dE/d ln V is −0.70 eV and dE/dP is 3.2 meV per GPa.", "The least direct gap changes by +8 meV when squeezed and by −8 meV when stretched, so its dE/d ln V is −0.79 eV and its dE/dP is 3.6 meV per GPa.", "A slope of under 1 eV in the volume is within the method's error, so even its sign is unsure."]}, "run_times": {"this_property": ["r²SCAN relaxation in a fixed cell, 3 runs (4 atoms, 9×9×9 k-mesh, 1 step): 7 to 8 s each on 4 vCPUs, summing to 23 s.", "r²SCAN single point with band energies, 2 runs (4 atoms, 7×7×7 k-mesh, bands at 84 k-points): 7 s each on 4 vCPUs (Intel Xeon).", "Together these used 2.5 vCPU-minutes."]}}